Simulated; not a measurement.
{"formula": "K4TlF5", "space_group": "Immm", "property": "orbital make-up of the electronic states", "method": {"name": "r²SCAN, with Löwdin's projections of the states", "program": "our DFT code", "known_error": "In our tests on 61 crystals, our DFT code and VASP agreed within 0.05 eV on a centre and 1 point on a share nine times in ten, but another choice of orbitals often changes a share by 10 to 60% of itself, and typically moves a centre by 0.1 eV, or by 0.3 for an early metal's d and 0.7 for a metal's p."}, "notes": ["Our DFT code projects the states on free atoms' orbitals, made orthogonal by Löwdin's method, and our own script averages over energy, so counts and shares are approximate.", "A shell's centre is the mean energy of the middle 80% of its filled states, over all its element's atoms, and its marks are the means around their 10% and 90% points. Its count includes its share of the bonds, so a formally empty shell has one too.", "What a shell has below the lowest energy that is counted, as in the 2s bands of N, O and F, is left out, so its count can be short.", "Energies are from the valence-band top, and states are counted down to −12 eV, or −17 for K 3p and Tl 6s. A shell may have gaps between its marks, so its centre is a mean and needn't be a level. Weight in a distant band can pull a mark far out, and the centre too.", "The shares of the highest filled and the lowest empty state are means over any states that are degenerate with them. Those within 0.3 eV can differ, since a flatter band nearby can outweigh that state.", "The rest of the states lies in shells that aren't named, such as most elements' outer s, or in no orbital, as between the atoms. Most metals' empty p shells aren't projected on, so their neighbours' counts and shares take in part of that weight.", "These states are calculated without spin–orbit coupling, which would split Tl 6p.", "The remaining notes are on the crystal's structure and ground state.", "Without spin–orbit coupling, the gap in r²SCAN of a halide of Tl or Pb is typically about 10% too narrow.", "With spin–orbit coupling a gap in r²SCAN is usually too narrow, so it needn't be nearer the real one than the gap without."], "values": {"filled_shells": {"K 3p": {"electrons_per_atom": 6.0, "centre_eV": -11.74, "lower_mark_eV": -11.9, "upper_mark_eV": -11.6}, "Tl 6s": {"electrons_per_atom": 1.8, "centre_eV": -3.02, "lower_mark_eV": -4.9, "upper_mark_eV": -0.4}, "Tl 6p": {"electrons_per_atom": 0.5, "centre_eV": -2.99, "lower_mark_eV": -6.6, "upper_mark_eV": -2.1}, "F 2p": {"electrons_per_atom": 5.8, "centre_eV": -2.43, "lower_mark_eV": -3.0, "upper_mark_eV": -2.1}}, "shares_within_0.3_eV_of_the_valence_band_top_percent": {"F 2p": 52, "Tl 6s": 45, "Tl 6p": 2, "the rest": 1}, "shares_within_0.3_eV_of_the_conduction_band_bottom_percent": {"Tl 6p": 80, "F 2p": 11, "Tl 6s": 1, "the rest": 9}, "shares_of_the_highest_filled_state_percent": {"F 2p": 50, "Tl 6s": 49, "the rest": 1}, "shares_of_the_lowest_empty_state_percent": {"Tl 6p": 82, "F 2p": 10, "the rest": 8}}, "structure": {"cell": {"a": 3.786, "b": 5.372, "c": 19.069}, "sites": [["K", "4i", 0, 0, 0.2026], ["K", "4i", 0, 0, 0.399], ["Tl", "2a", 0, 0, 0], ["F", "2d", 0.5, 0, 0.5], ["F", "4j", 0.5, 0, 0.1065], ["F", "4j", 0.5, 0, 0.3011]], "relaxed_in": "r²SCAN", "starting_structure": "a calculated one, made by putting other elements into a structure from the Materials Project or the Crystallography Open Database and relaxing it with the learned potential PET-OMat"}, "ground_state": {"method": "r²SCAN", "program": "our DFT code", "energy_above_hull_meV_per_atom": 12, "magnetic_order": "none"}, "notes_on_the_results": {"notes": ["The highest energy at which K 3p holds most of the states is −11.50 eV, and the next band begins 1.65 eV above that."]}, "run_times": {"this_property": ["Our DFT code, r²SCAN single point with density of states (10 atoms, 7×7×7 k-mesh, 15×15×15 k-mesh for the density of states): 20 s on 16 vCPUs (AMD EPYC)."]}}